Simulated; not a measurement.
{"formula": "ZrRuPtIn", "space_group": "I-4m2", "property": "optical response and colour of a metal", "method": {"name": "r²SCAN", "program": "dft", "known_error": "In our tests on 21 metals, its reflectance near 633 nm missed the measured one by 4 percentage points in the median, but by 19 to 28 in copper, TiN and AuAl₂, and in an earlier test by 38 in VN."}, "notes": ["The spectrum is that of independent particles, without local fields or spin–orbit coupling. The free electrons' damping isn't calculated, but taken as 0.1 eV. The transitions between bands are smeared by 0.1 eV, and their lifetimes, which would smooth peaks and dips, are left out.", "A reflectance is a flat surface's at normal incidence, and the colour is that of its mirror reflection in daylight. They and ε are means over polarisations. The film is free-standing and has that mean ε, and the sunlight is AM1.5G. The sphere is far smaller than the wavelength, and a value for a range is a mean over photon energy. The dip is the lowest clear local minimum from 390 to 750 nm, and its place is only rough.", "The lowest plasmon is taken as the first energy at which ε₁ rises through zero with an ε₂ under 2, or under 5 if that zero is sharp. The strongest peak of energy loss can lie far higher. Over 8 eV ε₁ often grazes zero, so the plasmon can be many eV wide, and another zero could have counted. Its energy hasn't been tested against measurement."], "caution": "Some of these results are doubtful; see the notes after them.", "structure": {"cell": {"a": 4.356, "c": 7.27}, "sites": [["Zr", "2a", 0, 0, 0], ["Ru", "2c", 0, 0.5, 0.25], ["Pt", "2d", 0, 0.5, 0.75], ["In", "2b", 0, 0, 0.5]], "relaxed_in": "r²SCAN", "starting_structure": "a calculated one from the Alexandria database"}, "values": {"unscreened_plasma_energy_of_free_electrons_eV": 4.78, "least_unscreened_plasma_energy_over_polarisations_eV": 1.83, "polarisation_of_plasmon_and_onset": "along c", "lowest_plasmon_eV": 13.93, "interband_onset_eV": null, "reflectance_percent": {"450 nm": 54, "550 nm": 53, "633 nm": 52, "650 nm": 52}, "permittivity_at_633_nm": {"ε1": 12, "ε2": 26}, "dip_in_reflectance": {"wavelength_nm": 500, "reflectance_percent": 50}, "interband_ε2": {"0.5 eV": 12, "0.75 eV": 13, "1 eV": 14, "1.25 eV": 15, "1.5 eV": 17, "2 eV": 26, "3 eV": 17, "5 eV": 12}, "colour_CIELAB": {"L*": 77, "a*": 1, "b*": -1, "C*": 1}, "sunlight_absorbed_by_an_opaque_piece_percent": 44, "daylight_through_a_10_nm_film_percent": 18, "width_of_hyperbolic_range_eV": 1.08, "absorption_of_a_small_sphere_in_water_um2_per_um3": {"400 to 700 nm": 11, "700 to 1350 nm": 4.3}, "mean_interband_ε2_from_800_to_2500_nm": 14}, "ground_state": {"method": "r²SCAN", "program": "dft", "energy_above_hull_meV_per_atom": 29, "magnetic_order": "none"}, "notes_on_the_results": {"notes": ["The free electrons' plasma energy is 4.78 eV (1.8 across c and 7.9 along c). The plasmon is given for light polarised along c, where the crystal conducts best. That polarisation's ε₁ first rises through zero at 1.85 eV, but with an ε₂ of 9.5 that is too damped to count as a plasmon. The lowest zero that is sharp, or has little loss, is the plasmon at 13.93 eV.", "Up to 8 eV, the mean ε₂ of the transitions between bands has local peaks of 26 at 2.0 eV and 17 at 3.8 eV. For light polarised along c, the ε₂ of the transitions between bands is already over 1 at 0.3 eV, the lowest energy that is looked at, so no onset is given. A clear window, in which it stays under 1 just above the plasmon, is looked for only where the plasmon lies under 5 eV.", "At 633 nm, by axis, ε is 17 + 35i across c and 1.5 + 10i along c. Depending on the polarisation, it reflects 58% across c and 39% along c, a contrast of 19 points.", "The absorption of a small sphere of it in water has no strong, clear peak between 0.5 and 5 eV, but rises to 43 μm² per μm³ by 5 eV. The sphere's plasmon needs ε₁ near −3.5 and a small ε₂.", "From 0.45 eV to 1.53 eV the crystal is hyperbolic: ε₁ is negative for one polarisation and positive for another, and in both larger in size than ε₂. The loss matters least at 0.89 eV, where ε is 26 + 18i across c and −58 + 13i along c. Its lower end is set by the positive ε₁, and just beyond it ε is 18 + 19i across c. Its upper end is set by the negative ε₁, and just beyond it ε is −8.6 + 8.7i along c.", "Its free electrons move almost only along one direction. Such a metal often opens a gap by a Peierls distortion, which needs a larger cell or less symmetry than the relaxation allows."]}, "run_times": {"this_property": ["r²SCAN single point with independent-particle optics (4 atoms, 800 k-points, 400-point k-mesh for the optics, 67 bands, k·p interpolation between the k-points): 45 s on 4 vCPUs (AMD EPYC)."]}}